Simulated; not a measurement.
{"material": "amorphous SiO₂/largely crystalline HfO₂ with an oxide layer of 75% Ta and 25% Y", "family": "dipole layers between amorphous silica and largely crystalline hafnia", "design": {"dopant": "Ta", "codopant": "Y", "share": 25}, "added_cations_1e14_per_cm2": {"Ta": 5.44, "Y": 1.81}, "method": "Learned potentials made this structure. NEP89 quenched the two films, and PET-MAD relaxed them, and then, with every mass set to 25 u, melted the middle of the stack at 5000 K, held it at 3200 K for 4.5 ps, cooled it to 1400 K in 9 ps and then to 100 K, and relaxed it. r²SCAN at 500 eV (PAW, Γ point, dipole correction) then relaxed it for up to 12 steps, towards 0.12 eV/Å. Atoms tagged 0 stayed where the potentials put them, and those tagged 2 moved as one body. The undoped stacks' and crystalline oxides' values were calculated beforehand in the DFT code, with the same PAW files. A threshold shift is the vacuum step of a blank, which is the same stack with a layer of HfO₂, less this stack's.", "check_against_measurements": "This method missed its check: for six elements, differences between mean shifts were 0.32 V off, where 0.25 was allowed and predicting no change gives 0.44. That supports a large change's direction, and not its size. The other quantities are unchecked. Measured with Y alone, in other stacks: −0.14 V for 0.1 nm of its oxide, and −0.22 V for 0.7 nm (Zheng et al., IEEE Transactions on Electron Devices, 2022).", "limits": "There is no silicon channel, gate metal or fixed charge, and the layer was put at the interface by hand. The potentials have no explicit long-range electrostatics. PET-MAD's energies favour large dipoles more than r²SCAN's do, so it probably exaggerates differences between layers. The slab's free faces can set its gap. The melt's height is fixed by an assumed volume for each oxide, which the added thickness mostly repeats.", "note": "This is one small glass. Its step scatters from glass to glass by 0.6 to 1.2 V, depending on the layer, so only the mean of many is a prediction. A state's shares are as the DFT code divides it among the atoms, and another division would give other shares.", "zero_of_the_shifts": "The blank only adds HfO₂ to HfO₂, which should shift nothing, yet its vacuum step lies 0.26 ± 0.05 V from that of the stack with no layer, for an unknown cause. So the zero of these shifts is unsure by about that much, and those from the blank were mostly more negative than the measured ones. This layer's mean shift is negative from the blank and positive from the stack with no layer, so the calculation doesn't show which way it moves a threshold.", "threshold_shift_of_all_cells_V": {"mean": -0.207, "standard_error": 0.069, "cells": 126, "mean_from_the_stack_with_no_layer": 0.056}, "r2SCAN": {"vacuum_step_hafnia_less_silica_eV": -0.564, "slab_gap_eV": 2.904, "highest_filled_state_shares": {"O": 0.95, "Si": 0.0, "Hf": 0.05, "Ta": 0.0, "Y": 0.0}, "lowest_empty_state_shares": {"O": 0.38, "Si": 0.01, "Hf": 0.08, "Ta": 0.54, "Y": 0.0}, "threshold_shift_V": -0.961, "largest_force_left_eV_per_angstrom": 0.115, "dopants": {"Ta": {"effective_coordination_number": 4.54, "oxygen_bond_angstrom": 1.915, "share_of_its_oxygens_on_Si": 0.19, "share_of_its_oxygens_on_Hf": 0.69}, "Y": {"effective_coordination_number": 5.59, "oxygen_bond_angstrom": 2.292, "share_of_its_oxygens_on_Si": 0.33, "share_of_its_oxygens_on_Hf": 0.56}}, "Si_O_Si_bridges": 42, "oxygens_on_one_Si": 12, "O_O_bonds": 0}, "structure_from_the_learned_potentials": {"cell_angstrom": [10.5, 10.5, 30.0], "elements": "O Si Si O O O Si O O O O Si O Si Si O Si Si O O O Si Si O O O O O O O O O Si O O O Si Si O O O Si O O O O Si O Si O Si O O O O Si O O Si Si O O Si Si O O Si O Si O O O Hf O O Hf O O Hf O O O Hf Hf Hf O O Hf O O Hf O O Hf O O O Hf O O O O O O Hf Hf O O O O O O O O O O O Hf Hf O O O O O O Hf Hf O O Hf O O Hf Hf Hf O O O O Hf O Hf Hf Hf O Ta O O O Ta O Ta O O O O O O O Ta O Y Ta O O Ta O O O Y", "tags": "11011110011110101111101110110111100101000000001100000110011111001001000012212211222112212211122211111112211121121222122111212212221122222111122111111111111111111111111111", "positions_angstrom": [[3.03, 1.52, 11.889], [1.77, 8.008, 9.522], [0.545, 3.571, 9.016], [9.848, 9.912, 12.13], [10.119, 4.312, 10.174], [5.127, 3.134, 12.463], [2.313, 5.233, 12.965], [4.433, 6.752, 5.429], [5.133, 9.379, 5.925], [7.292, 10.251, 10.02], [4.847, 5.483, 9.681], [8.682, 4.988, 10.596], [6.89, 6.779, 14.093], [8.955, 9.348, 7.065], [8.755, 8.771, 15.945], [5.259, 4.156, 5.485], [0.131, 8.533, 11.997], [4.681, 1.685, 11.858], [2.992, 8.637, 10.44], [4.564, 7.859, 16.97], [8.938, 4.825, 14.937], [8.358, 6.497, 8.319], [2.962, 8.014, 11.954], [5.905, 4.231, 15.028], [1.481, 2.584, 9.927], [4.256, 7.725, 7.866], [8.766, 6.462, 9.877], [2.63, 6.434, 11.929], [6.817, 6.023, 8.243], [1.994, 3.897, 12.151], [8.518, 5.144, 12.191], [9.509, 7.406, 15.402], [6.228, 0.825, 9.335], [9.848, 2.943, 8.041], [9.446, 10.3, 8.279], [4.213, 8.334, 12.874], [4.066, 5.213, 5.863], [1.682, 2.443, 11.554], [5.896, 3.523, 7.895], [5.955, 1.586, 5.97], [10.474, 4.151, 5.752], [6.244, 3.152, 6.349], [1.408, 8.662, 8.102], [2.59, 8.597, 5.862], [10.284, 9.016, 6.14], [8.441, 7.936, 7.639], [4.775, 3.663, 13.962], [9.366, 1.353, 10.518], [6.064, 0.06, 6.583], [7.864, 3.404, 6.163], [1.165, 8.214, 6.569], [2.559, 4.74, 5.415], [1.379, 4.453, 7.918], [7.485, 1.679, 8.682], [3.789, 4.96, 13.723], [1.242, 4.994, 6.367], [0.971, 6.608, 6.398], [2.379, 6.524, 9.253], [9.543, 0.992, 12.098], [8.558, 0.631, 9.344], [5.224, 1.554, 10.352], [7.301, 4.268, 10.034], [9.262, 3.897, 6.827], [3.867, 6.323, 8.656], [0.449, 8.083, 10.461], [5.434, 0.229, 8.083], [4.122, 8.143, 6.268], [7.971, 9.409, 14.679], [6.134, 4.733, 8.956], [9.126, 5.378, 7.469], [7.634, 10.082, 6.426], [3.843, 5.244, 7.462], [5.556, 9.624, 17.142], [5.841, 7.792, 22.768], [5.839, 0.015, 22.575], [1.182, 6.952, 15.626], [9.34, 7.791, 22.767], [7.592, 5.305, 24.529], [0.514, 2.252, 19.287], [5.887, 2.288, 18.545], [9.343, 0.015, 22.575], [0.59, 2.865, 24.579], [9.34, 4.012, 24.156], [9.45, 5.187, 20.395], [7.795, 2.477, 19.133], [4.089, 5.306, 24.53], [9.338, 2.541, 22.767], [9.542, 3.818, 16.514], [4.089, 8.114, 24.582], [7.59, 2.864, 24.585], [9.187, 10.484, 20.532], [2.642, 8.299, 19.61], [4.391, 3.74, 20.297], [9.342, 9.262, 24.158], [0.591, 8.114, 24.581], [0.591, 0.056, 24.532], [2.416, 3.05, 19.09], [2.543, 4.698, 20.588], [1.073, 7.767, 17.441], [9.929, 9.765, 16.421], [1.318, 0.757, 18.13], [7.708, 1.394, 20.832], [7.644, 4.016, 20.378], [0.589, 5.306, 24.53], [2.341, 4.012, 24.156], [6.803, 0.359, 14.181], [9.524, 3.711, 18.695], [9.535, 1.963, 15.835], [7.59, 0.054, 24.532], [5.652, 8.754, 19.037], [0.697, 6.455, 20.837], [9.342, 5.265, 22.572], [4.115, 6.281, 20.84], [2.341, 0.014, 22.575], [5.841, 5.266, 22.574], [5.841, 2.541, 22.769], [6.488, 1.1, 16.066], [5.841, 4.012, 24.157], [7.59, 6.677, 23.056], [0.632, 3.96, 20.595], [7.589, 6.43, 20.915], [4.251, 0.467, 17.845], [2.341, 2.54, 22.767], [0.018, 9.217, 19.713], [4.09, 2.865, 24.582], [4.09, 1.425, 23.058], [5.902, 5.052, 20.555], [7.591, 8.113, 24.584], [2.339, 5.265, 22.573], [2.34, 9.261, 24.157], [0.382, 1.244, 20.925], [1.71, 0.599, 15.144], [0.589, 6.676, 23.055], [5.841, 9.262, 24.158], [0.589, 1.426, 23.057], [2.34, 7.792, 22.765], [4.09, 0.056, 24.533], [4.452, 2.332, 14.849], [4.034, 1.178, 20.743], [4.232, 7.361, 18.933], [9.375, 6.66, 18.99], [7.589, 1.426, 23.058], [4.09, 6.677, 23.056], [7.522, 7.623, 19.172], [0.443, 1.802, 12.388], [8.591, 6.24, 13.774], [2.99, 5.701, 16.087], [9.254, 1.146, 18.753], [7.611, 8.604, 17.155], [0.894, 7.726, 19.28], [2.54, 5.654, 18.769], [5.76, 2.868, 16.45], [5.231, 9.543, 15.105], [9.771, 7.44, 12.769], [5.961, 6.132, 18.866], [2.625, 8.152, 15.006], [1.049, 2.937, 16.887], [7.9, 9.052, 20.338], [4.087, 3.459, 17.231], [2.304, 4.439, 17.253], [7.482, 3.497, 17.08], [4.652, 7.156, 14.849], [0.482, 0.854, 16.452], [1.651, 8.82, 12.621], [1.193, 5.671, 14.002], [4.055, 1.902, 19.138], [5.235, 0.512, 12.832], [8.235, 1.24, 13.026], [0.567, 5.272, 16.791], [3.282, 10.109, 14.084]]}, "structure_after_r2SCAN": {"cell_angstrom": [10.5, 10.5, 30.0], "elements": "O Si Si O O O Si O O O O Si O Si Si O Si Si O O O Si Si O O O O O O O O O Si O O O Si Si O O O Si O O O O Si O Si O Si O O O O Si O O Si Si O O Si Si O O Si O Si O O O Hf O O Hf O O Hf O O O Hf Hf Hf O O Hf O O Hf O O Hf O O O Hf O O O O O O Hf Hf O O O O O O O O O O O Hf Hf O O O O O O Hf Hf O O Hf O O Hf Hf Hf O O O O Hf O Hf Hf Hf O Ta O O O Ta O Ta O O O O O O O Ta O Y Ta O O Ta O O O Y", "tags": "11011110011110101111101110110111100101000000001100000110011111001001000012212211222112212211122211111112211121121222122111212212221122222111122111111111111111111111111111", "positions_angstrom": [[3.213, 1.722, 11.893], [1.866, 8.073, 9.521], [0.545, 3.571, 9.016], [10.109, 10.072, 12.268], [10.106, 4.293, 10.183], [5.435, 3.263, 12.342], [2.657, 5.328, 12.987], [4.433, 6.752, 5.429], [5.133, 9.379, 5.925], [7.314, 10.3, 10.038], [4.846, 5.478, 9.673], [8.698, 5.023, 10.611], [7.213, 7.074, 14.166], [8.955, 9.348, 7.065], [9.194, 9.139, 15.854], [5.259, 4.156, 5.485], [0.365, 8.694, 12.018], [4.868, 1.837, 11.786], [3.14, 8.676, 10.384], [5.062, 8.174, 16.963], [9.415, 5.152, 14.948], [8.358, 6.497, 8.319], [3.23, 8.107, 11.923], [6.399, 4.426, 14.874], [1.578, 2.683, 9.923], [4.256, 7.725, 7.866], [8.799, 6.482, 9.866], [3.023, 6.509, 11.939], [6.817, 6.023, 8.243], [2.145, 4.077, 12.123], [8.576, 5.264, 12.21], [9.928, 7.759, 15.326], [6.269, 0.853, 9.301], [9.848, 2.943, 8.041], [9.446, 10.3, 8.279], [4.488, 8.508, 12.799], [4.066, 5.213, 5.863], [1.846, 2.615, 11.545], [5.896, 3.523, 7.895], [5.955, 1.586, 5.97], [10.474, 4.151, 5.752], [6.244, 3.152, 6.349], [1.408, 8.662, 8.102], [2.59, 8.597, 5.862], [10.284, 9.016, 6.14], [8.441, 7.936, 7.639], [5.259, 3.777, 13.878], [9.505, 1.318, 10.474], [6.064, 0.06, 6.583], [7.864, 3.404, 6.163], [1.165, 8.214, 6.569], [2.559, 4.74, 5.415], [1.379, 4.453, 7.918], [7.538, 1.691, 8.658], [4.087, 4.908, 13.738], [1.242, 4.994, 6.367], [0.971, 6.608, 6.398], [2.391, 6.55, 9.277], [9.727, 1.127, 12.078], [8.596, 0.645, 9.353], [5.278, 1.68, 10.246], [7.308, 4.307, 10.056], [9.262, 3.897, 6.827], [3.867, 6.323, 8.656], [0.574, 8.264, 10.47], [5.434, 0.229, 8.083], [4.122, 8.143, 6.268], [8.302, 9.782, 14.669], [6.134, 4.733, 8.956], [9.126, 5.378, 7.469], [7.634, 10.082, 6.426], [3.843, 5.244, 7.462], [6.077, 9.939, 17.116], [6.477, 8.186, 22.734], [6.476, 0.409, 22.54], [1.532, 7.265, 15.596], [9.976, 8.185, 22.732], [8.228, 5.699, 24.495], [1.1, 2.606, 19.242], [6.466, 2.637, 18.505], [9.979, 0.409, 22.541], [1.226, 3.259, 24.545], [9.976, 4.406, 24.122], [10.047, 5.561, 20.363], [8.37, 2.834, 19.115], [4.726, 5.7, 24.495], [9.974, 2.935, 22.732], [10.118, 4.166, 16.503], [4.726, 8.508, 24.547], [8.226, 3.258, 24.55], [9.791, 10.853, 20.507], [3.218, 8.661, 19.571], [4.988, 4.132, 20.237], [9.978, 9.656, 24.124], [1.227, 8.508, 24.547], [1.227, 0.45, 24.498], [3.005, 3.419, 19.017], [3.138, 5.075, 20.552], [1.581, 8.129, 17.387], [10.416, 10.112, 16.289], [1.876, 1.128, 18.037], [8.336, 1.783, 20.809], [8.237, 4.39, 20.333], [1.225, 5.7, 24.495], [2.977, 4.406, 24.122], [6.998, 0.643, 14.163], [10.093, 4.063, 18.651], [10.071, 2.328, 15.821], [8.226, 0.448, 24.497], [6.219, 9.124, 18.996], [1.316, 6.82, 20.783], [9.978, 5.659, 22.538], [4.727, 6.654, 20.819], [2.977, 0.408, 22.54], [6.477, 5.66, 22.539], [6.477, 2.935, 22.735], [7.033, 1.311, 16.137], [6.477, 4.406, 24.122], [8.226, 7.071, 23.022], [1.234, 4.33, 20.534], [8.209, 6.811, 20.878], [4.814, 0.811, 17.848], [2.977, 2.934, 22.732], [0.627, 9.594, 19.687], [4.727, 3.259, 24.548], [4.726, 1.819, 23.023], [6.505, 5.43, 20.535], [8.227, 8.508, 24.549], [2.976, 5.66, 22.539], [2.977, 9.656, 24.123], [1.006, 1.622, 20.877], [2.184, 0.98, 15.03], [1.226, 7.07, 23.021], [6.477, 9.656, 24.124], [1.225, 1.82, 23.022], [2.976, 8.186, 22.731], [4.726, 0.45, 24.498], [5.203, 2.375, 14.759], [4.645, 1.564, 20.717], [4.813, 7.716, 18.931], [9.966, 7.026, 18.959], [8.226, 1.82, 23.024], [4.726, 7.071, 23.021], [8.113, 7.996, 19.126], [0.591, 1.987, 12.345], [8.845, 6.424, 13.734], [3.529, 6.027, 16.017], [9.839, 1.501, 18.718], [8.131, 8.946, 17.125], [1.475, 8.096, 19.232], [3.171, 6.011, 18.713], [6.357, 3.125, 16.408], [5.574, 9.835, 15.066], [10.011, 7.543, 12.714], [6.568, 6.513, 18.849], [2.997, 8.446, 14.995], [1.64, 3.302, 16.769], [8.495, 9.442, 20.273], [4.662, 3.762, 17.095], [2.888, 4.781, 17.2], [8.041, 3.814, 17.006], [5.014, 7.452, 14.866], [0.994, 1.189, 16.385], [1.9, 8.875, 12.61], [1.616, 5.881, 14.054], [4.635, 2.261, 19.106], [5.446, 0.657, 12.718], [8.416, 1.472, 12.952], [1.112, 5.625, 16.834], [3.619, 10.301, 14.0]]}, "run_times": ["melt and quench of 2 cells with the learned potential PET-MAD, 64 runs (170 atoms): 2,291 to 6,774 s each on 4 vCPUs (AMD EPYC, Intel Xeon).", "r²SCAN relaxation, 128 runs (170 atoms): 118 to 1,296 s each on 16 vCPUs (AMD EPYC, Intel Xeon).", "HSE06 single point, 4 runs (170 atoms): 442 to 1,157 s each on 16 vCPUs (AMD EPYC)."]}